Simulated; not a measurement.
{"formula": "CuBS2", "space_group": "I-42d", "property": "Seebeck coefficient against doping and temperature", "of": {"carriers": "electrons"}, "method": {"name": "Boltzmann equation at a constant relaxation time, on HSE06's bands with spin–orbit coupling, as our own script fitted them to its levels and r²SCAN's", "program": "The DFT code and BoltzTraP2 26.3.1", "known_error": "In our only tests with gaps over 1 eV in r²SCAN, on three oxides and TiCoSb, whose gaps reach 2.2 eV, it fell short of all 14 measured coefficients, typically by a third."}, "notes": ["BoltzTraP2 interpolated the bands from 148 k-points that symmetry leaves distinct, and misses further points near the edges by about 1 meV.", "Each mass is that of one parabolic band with as many electrons and the same conductivity or Seebeck coefficient.", "The values without an axis are for grains of all orientations side by side.", "While one sign of carrier conducts, the coefficient depends on how the relaxation time changes with energy, and not on its length. The second set of values has scattering in proportion to the density of states, which in doped crystals missed measurements by more, nearly always falling short, and sometimes had the wrong sign.", "Doping only moves the Fermi level in the static crystal's bands, which is crude at 10²¹ per cm³. Phonon drag and polarons are left out, and whether the crystal can be so doped or so heated isn't calculated.", "The remaining notes are on the crystal's structure and ground state.", "r²SCAN puts Cu's and Ag's filled d levels too high, so such a compound's gap is typically 0.6 to 1.1 eV too narrow, and can close."], "structure": {"cell": {"a": 4.988, "c": 9.041}, "sites": [["Cu", "4a", 0, 0, 0], ["B", "4b", 0, 0, 0.5], ["S", "8d", 0.303, 0.25, 0.125]], "relaxed_in": "r²SCAN", "starting_structure": "a calculated one from the Materials Project"}, "values": {"net_doping_per_cm3": [1e+18, 1e+19, 1e+20, 1e+21], "seebeck_coefficient_microvolt_per_K": {"300 K": [-383, -195, -60, -38], "600 K": [-480, -286, -130, -71], "900 K": [-560, -365, -199, -99]}, "seebeck_coefficient_with_scattering_by_density_of_states_microvolt_per_K": {"300 K": [-334, -153, -34, -16], "600 K": [-423, -230, -64, -23], "900 K": [-474, -278, -99, -26]}, "seebeck_coefficient_by_axis_microvolt_per_K": {"a": {"300 K": [-382, -194, -59, -36], "600 K": [-477, -283, -125, -68], "900 K": [-552, -358, -190, -94]}, "c": {"300 K": [-387, -198, -64, -40], "600 K": [-490, -296, -145, -78], "900 K": [-581, -386, -222, -110]}}, "conductivity_over_relaxation_time_1e18_per_ohm_m_s": {"300 K": [0.067, 0.67, 6.3, 58], "600 K": [0.065, 0.65, 6.2, 56], "900 K": [0.063, 0.62, 6.0, 54]}, "conductivity_over_relaxation_time_by_axis_1e18_per_ohm_m_s": {"a": {"300 K": [0.078, 0.77, 7.2, 59], "600 K": [0.075, 0.74, 7.0, 57], "900 K": [0.07, 0.7, 6.6, 54]}, "c": {"300 K": [0.045, 0.45, 4.5, 57], "600 K": [0.045, 0.45, 4.6, 56], "900 K": [0.047, 0.47, 4.8, 54]}}, "fermi_level_above_the_conduction_band_bottom_eV": {"300 K": [-0.05, 0.02, 0.17, 0.49], "600 K": [-0.15, -0.03, 0.16, 0.48], "900 K": [-0.29, -0.1, 0.12, 0.46]}, "conductivity_mass_in_electron_masses": {"300 K": [0.42, 0.42, 0.45, 0.48], "600 K": [0.43, 0.44, 0.46, 0.5], "900 K": [0.45, 0.45, 0.47, 0.52]}, "seebeck_mass_in_electron_masses": {"300 K": [0.42, 0.43, 0.44, 1.3], "600 K": [0.45, 0.46, 0.54, 1.2], "900 K": [0.56, 0.57, 0.68, 1.2]}, "highest_power_factor_over_relaxation_time_1e10_W_per_m_K2_s": {"300 K": 9.7, "600 K": 30, "900 K": 54}, "doping_at_that_power_factor_per_cm3": {"300 K": 6e+20, "600 K": 7e+20, "900 K": 8e+20}, "seebeck_coefficient_at_that_power_factor_microvolt_per_K": {"300 K": -53, "600 K": -84, "900 K": -109}, "with_a_coefficient_of_at_least_100_microvolt_per_K": {"highest_power_factor_over_relaxation_time_1e10_W_per_m_K2_s": {"300 K": 2.8, "600 K": 27}, "doping_at_that_power_factor_per_cm3": {"300 K": 3e+19, "600 K": 5e+20}, "seebeck_coefficient_at_that_power_factor_microvolt_per_K": {"300 K": -130, "600 K": -100}}, "gap_of_these_bands_eV": 2.76}, "ground_state": {"method": "r²SCAN", "program": "dft", "energy_above_hull_meV_per_atom": 0, "magnetic_order": "none"}, "notes_on_the_results": {"notes": ["The bands are r²SCAN's, corrected by a fit to HSE06's own levels at 43 k-points. Near the edges the fit misses a point that is left out of it by about 2 meV, on average.", "The bands have a gap of 2.76 eV, against a gap of 1.95 eV in r²SCAN with spin–orbit coupling.", "Within 0.3 eV of their bottom, the conduction bands have minima at Γ (one valley).", "The highest power factor is sought among the dopings of 10¹⁷ to 10²¹ per cm³ that give the coefficient the carriers' own sign, and leave the Fermi level within 0.5 eV of the gap. At 300 and 600 K its coefficient is under 100 μV/K in size, so the carriers' own conduction of heat would leave a poor thermoelectric."]}, "run_times": {"this_property": ["r²SCAN+SOC single point with band energies, 2 runs (8 atoms, 75 k-points): 16 s (bands at 48 k-points) and 21 s (bands at 97 k-points) on 16 vCPUs.", "r²SCAN+SOC single point with band energies, 3 runs (8 atoms, 75 k-points): from 14 s (bands at 12 k-points) to 34 s (bands at 9 k-points) on 4 vCPUs, summing to 66 s.", "Gaussian-process model of a hybrid's correction to the bands, 3 runs: 2 s each on 4 vCPUs (Intel Xeon), summing to 6 s.", "HSE06+SOC single point with band energies, 2 runs (8 atoms, 75 k-points, light settings): 5.0 min (bands at 18 k-points) and 5.7 min (bands at 13 k-points) on 16 vCPUs (AMD EPYC).", "BoltzTraP2, band interpolation and Boltzmann transport (8 atoms, 16 bands, 148 irreducible k-points): 10 s on 4 vCPUs (Intel Xeon).", "BoltzTraP2, band interpolation and search for valleys (8 atoms, 16 bands, 148 irreducible k-points): 3 s on 4 vCPUs (Intel Xeon).", "Together these used 3.1 vCPU-hours."]}}